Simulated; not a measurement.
{"step": "CH3NHC* → CH2NHC* + H*", "face": "Ru(10-11)", "about": "Part of a network of reactions for the thermal atomic layer deposition of Ru on itself. The slab was cut from the crystal at rev-vdW-DF2's lattice (a = 2.711, c = 4.276 Å), and is 6.5 Å thick, with its lowest 50% of atoms held. In rev-vdW-DF2 its surface energy is 10% above that of the lowest face that was tried, (0001). In rev-vdW-DF2's tests of this slab with Cl, CO and an adatom, a finer k-mesh than the energies' moved an energy of adsorption by up to 0.02 eV (1.0%), a wider cell (where the site was the same) by 0.008 eV (0.4%), and more held layers by 0.09 eV (4.8%), where the percentages are of those energies' mean size.", "method": "Plane-wave PAW DFT in our DFT code. rev-vdW-DF2 made the structures and vibrations, from starts that learned potentials proposed, and r²SCAN+rVV10, optB88-vdW and RPBE are single points on those structures. optB88-vdW is close kin to rev-vdW-DF2, so their agreement shows little, and RPBE has no dispersion, so it binds large fragments too weakly. A star marks what is adsorbed. Each fragment is alone in its cell on a clean face, where a film that grows is crowded and rough. Energies are electronic, with no zero-point energy unless they say so. The slab is Ru56, with its lowest 28 atoms held, in a cell of 0.93 nm² by 25 Å, with a dipole correction. Its k-mesh is 2×2 shifted for structures and 3×3 for energies, which are extrapolated from a Gaussian smearing of 0.2 eV. Each energy had a search for lower electronic states. rev-vdW-DF2's also tested for a magnet, and the other methods have spin only where it found one. Wavenumbers are with the slab held still, so by the reduced mass the stretch of a bond to one of its atoms is too low, by up to about half where that atom is much the lighter. Reactants and products are each at their lowest found, and apart, from runs that aren't among those timed here. Atoms count as bonded within 1.22 times the sum of their covalent radii plus 0.1 Å, and hollows of different stacking aren't told apart.", "search": "The learned potential PET-MAD began 18 scans and 40 guesses with the bonds half made, and refined the lowest, which it also tried at 24 other places. Another learned potential climbed from 32 copies of the lowest tops. DFT tried 4 of the lowest paths, and a lower one may exist. Moves between sites and conformers are taken to be faster than the step. One calculator jumped between all these structures, which is the likely cause of any warning on its trajectory's energy.", "known_errors": ["Against 15 barriers of small molecules on Ru, Rh, Ir and NiAl, derived from measurements (three are those of functionals that match molecular beams, one of them RPBE), the mean absolute error was 0.41 eV (46% of the mean size) in rev-vdW-DF2, 0.50 (55%) in r²SCAN+rVV10, 0.35 (39%) in optB88-vdW and 0.16 (18%) in RPBE. On average rev-vdW-DF2 put the 7 from the gas 0.56 eV (77%) too low, the 5 splittings on the surface 0.29 eV (31%) too low and the 3 recombinations 0.28 eV (22%) too high. In rev-vdW-DF2, 29 differences between them of over 0.2 eV (0.87 on average) were 58% off, and 86% had the right sign. So rev-vdW-DF2 missed our pass mark (0.2 eV and 25%, with differences under 50% off and 85% right in sign). RPBE met it. Trends between faces are barely tested. No measured case had a halogen, a precursor or a large ligand, or was on Mo or a silicide.", "A random 162 steps were searched again on PET-MAD alone, about three times as hard and from another seed. In rev-vdW-DF2 its top was over 0.1 eV lower (about 14% of a typical barrier) in 24, and that much higher in 11. Only 10 of the lower ones were converged saddles that lead to the products, and those were at most 0.5 eV lower.", "As a test of the program alone, VASP made r²SCAN+rVV10 single points on the same structures for 1099 steps of smaller fragments without spin. Its barriers differed from our DFT code's by a mean 0.004 eV (0.6% of their mean size), and by at most 0.03."], "outcome": "The top is a saddle that was converged on DFT's forces, with a negative curvature along its mode. DFT relaxations from its two sides gave the structures before and after it. Those could stop at 0.05 eV/Å, so either may be a shelf and no true minimum.", "top_above_the_reactants_eV": {"rev-vdW-DF2": 0.79, "r²SCAN+rVV10": 0.82, "optB88-vdW": 0.87, "RPBE": 0.93, "range": "0.14 eV, 16% of their mean size (0.08 eV without RPBE)"}, "reaction_energy_eV": {"rev-vdW-DF2": -0.04, "r²SCAN+rVV10": -0.11, "optB88-vdW": 0.07, "RPBE": 0.25, "range": "0.36 eV, 306% of their mean size (0.18 eV without RPBE)", "signs": "differ"}, "rates": {"about": "By transition-state theory, at kT/h over the highest in free energy of the top and the two sides, with no tunnelling, diffusion or count of equivalent paths. Where two fragments meet, a constant is per site, and is to be multiplied by both coverages. The adsorbate's atoms vibrate harmonically on a rigid slab, with imaginary modes and those under 50 cm⁻¹ raised to that, which understates the entropy of what is loosely bound.", "°C": [200, 300, 400], "forward": {"rev-vdW-DF2_zero_point_change_to_the_top_eV": -0.19, "rev-vdW-DF2_prefactor_over_the_top_at_300_°C_per_s": "2.5e+12", "log10_rate_constant_per_s": {"rev-vdW-DF2": [5.9, 7.1, 7.9], "r²SCAN+rVV10": [5.5, 6.8, 7.7], "optB88-vdW": [5.0, 6.4, 7.3], "RPBE": [4.4, 5.8, 6.9], "range": [1.5, 1.3, 1.0], "range_without_RPBE": [0.9, 0.7, 0.6]}}, "backward": {"rev-vdW-DF2_zero_point_change_to_the_top_eV": -0.03, "rev-vdW-DF2_prefactor_over_the_top_at_300_°C_per_s": "2.9e+13", "log10_rate_constant_per_s": {"rev-vdW-DF2": [4.8, 6.4, 7.5], "r²SCAN+rVV10": [3.7, 5.5, 6.8], "optB88-vdW": [5.1, 6.7, 7.7], "RPBE": [6.4, 7.7, 8.6], "range": [2.7, 2.2, 1.8], "range_without_RPBE": [1.4, 1.2, 0.9]}}}, "in_rev-vdW-DF2": {"apart": {"CH3NHC*": "C to 4 Ru; N to 1 Ru", "CH2NHC*": "C to 4 Ru; N to 1 Ru; C to 1 Ru", "H*": "H to 3 Ru"}, "along_the_path": {"before": {"eV_against_the_top_on_the_structures_mesh": -0.8, "parting_C4–H5_Å": 1.1, "bonded": "C to 4 Ru"}, "top": {"eV_against_the_top_on_the_structures_mesh": 0.0, "parting_C4–H5_Å": 1.57, "bonded": "C to 4 Ru; C to 1 Ru; H to 1 Ru"}, "after": {"eV_against_the_top_on_the_structures_mesh": -0.54, "parting_C4–H5_Å": 3.12, "bonded": "C to 4 Ru; N to 1 Ru; C to 1 Ru; H to 2 Ru"}}, "at_the_top": {"bonds_to_the_slab_Å": {"C1–Ru(s)": [2.11, 2.12, 2.16, 2.21], "C4–Ru(s)": [2.3], "H5–Ru(s)": [1.73]}, "own_bonds_Å": {"C1–N2": 1.39, "N2–H3": 1.02, "N2–C4": 1.44, "C4–H6": 1.1, "C4–H7": 1.1}, "bader_charge_e": -0.53, "bader_charges_e": {"C1": -0.12, "N2": -1.06, "H3": 0.39, "C4": 0.21, "H5": -0.06, "H6": 0.06, "H7": 0.05}, "work_function_eV": {"clean": 5.2, "with_it": 4.38}, "d_band_centre_of_the_bonded_atoms_when_clean_eV": -1.38, "largest_move_of_a_slab_atom_Å": 0.11, "wavenumbers_cm-1": "909i 105 206 210 345 375 404 425 496 657 696 995 1046 1136 1164 1357 1414 1625 2962 3023 3401", "structure_Å": "C1 0.00 0.00 0.89; N2 -0.12 0.32 2.24; H3 0.66 0.23 2.88; C4 -1.12 1.34 2.38; H5 -1.03 2.53 1.36; H6 -2.14 0.96 2.56; H7 -0.85 2.10 3.13; Ru(s) 1.28 1.38 -0.26; Ru(s) 1.25 -1.29 -0.21; Ru(s) -1.38 1.40 0.10; Ru(s) -1.42 -1.37 0.02"}}, "run_times": ["a search for a fragment's poses with the learned potential PET-MAD (63 atoms): 364 s on 16 vCPUs (AMD EPYC).", "a search for a step's saddles with the learned potential PET-MAD (63 atoms): 580 s on 16 vCPUs (AMD EPYC).", "rev-vdW-DF2 search for a saddle and its ends in our DFT code, with the learned potential PET-MAD choosing the steps, 2 runs (63 atoms): 301 to 966 s each on 16 vCPUs (AMD EPYC).", "rev-vdW-DF2 relaxation of a slab in our DFT code (56 atoms): 27 s on 16 vCPUs (AMD EPYC).", "rev-vdW-DF2 single point on a slab in our DFT code, with a search for lower electronic states, 3 runs (56 to 63 atoms): 19 to 479 s each on 16 vCPUs (AMD EPYC, Intel Xeon).", "r²SCAN+rVV10 single point on a slab in our DFT code, with a search for lower electronic states, 2 runs (56 to 63 atoms): 107 to 309 s each on 16 vCPUs (AMD EPYC, Intel Xeon).", "optB88-vdW single point on a slab in our DFT code, with a search for lower electronic states, 2 runs (56 to 63 atoms): 68 s each on 16 vCPUs (AMD EPYC, Intel Xeon).", "RPBE single point on a slab in our DFT code, with a search for lower electronic states, 2 runs (56 to 63 atoms): 29 to 33 s each on 16 vCPUs (AMD EPYC).", "searches for saddles and their ends with a learned potential, and not DFT (63 atoms): 15 s on one shared H100.", "rev-vdW-DF2 force constants of an adsorbate by finite differences in our DFT code, 2 runs (63 atoms): 196 to 591 s each on 16 vCPUs (AMD EPYC, Intel Xeon)."]}